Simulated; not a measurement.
{"formula": "CuGaOS", "space_group": "P2_1/c", "property": "point defect", "of": {"defect": "Mg on Cu's site"}, "method": {"name": "HSE06 supercell at one k-point, with the atoms held where r²SCAN left them after a search in PBEsol, and corrected for its size", "program": "VASP 6.6.1, with our DFT code for the band gap and the permittivities, and pydefect 0.10.1 for the correction"}, "notes": ["Only the nearest neighbours are listed, so longer bonds may be left out.", "A shallow level's depth isn't the hybrid's own, since the model takes its mass and permittivity from the study in r²SCAN.", "The remaining notes are on the crystal's structure and ground state.", "r²SCAN puts Cu's and Ag's filled d levels too high, so such a compound's gap is typically 0.6 to 1.1 eV too narrow, and can close."], "caution": "Some of these results are doubtful; see the notes after them.", "structure": {"cell": {"a": 8.685, "b": 5.255, "c": 5.884, "beta": 86.36}, "sites": [["Cu", "4e", 0.0231, 0.2452, 0.4938], ["Ga", "4e", 0.3911, 0.0846, 0.6725], ["O", "4e", 0.468, 0.1907, 0.3785], ["S", "4e", 0.1461, 0.5139, 0.2384]], "relaxed_in": "r²SCAN", "starting_structure": "a calculated one from the Open Quantum Materials Database"}, "values": {"host_band_gap_eV": 1.34, "stable_charges": [1, 0], "transition_levels": [{"charges": "+1/0", "above_valence_band_eV": 1.31, "below_conduction_band_eV": 0.03, "kind": "shallow donor"}]}, "ground_state": {"method": "r²SCAN", "program": "our DFT code", "energy_above_hull_meV_per_atom": 90, "magnetic_order": "none"}, "notes_on_the_results": {"notes": ["Charges from +1 to −1 were calculated, in a supercell of 64 atoms whose images lie 10.5 Å apart. There, at one mean-value k-point, away from Γ, VASP relaxed ten defect structures with PBEsol, and then, with r²SCAN, the best at each charge that the defect held. A relaxation stops, often at its first step in the second functional, once it is predicted to gain under 4 meV more in the first or 8 meV in the second, and that gain is counted. One that runs out of steps may have up to 50 meV left. The size correction (after Kumagai and Oba) uses a static permittivity of 8.4 to 11.0 by axis, from our DFT code's perturbation theory with r²SCAN. That functional gives this crystal a direct gap of only 0.44 eV, so the permittivity is a rough one, from a coarse k-mesh that avoids the points of high symmetry.", "VASP then ran HSE06 on two of the defect's structures and on the perfect cell, with the atoms held. Those are the states that were stable in r²SCAN or might become so, and the hybrid hasn't tested any other charge. The valence-band top is the perfect cell's highest level, moved by r²SCAN's step from its k-point to the true top, and the gap of 1.3 eV is HSE06's by our DFT code.", "As the Fermi level rises through the gap, the defect's charge goes from +1 to 0. (+1/0) is shallow: no deeper state of its electron was found, and a hydrogen-like model with a calculated band mass of 0.19 free-electron masses binds it by roughly 0.03 eV. No negative state was found to be stable in the gap.", "Counting from the valence-band top, the study from r²SCAN's energies, in the same gap, has (+1/0) shallow, about 0.03 eV from the conduction-band bottom by a hydrogen-like model.", "At a charge of +1, it has 4 S at 2.42 Å and 3 Cu at 2.73 to 2.85 Å, where Cu had 4 S at 2.28 to 2.44 Å and 3 Cu at 2.61 to 2.94 Å.", "In HSE06 some of the charge is in a band at a charge of 0, so that state is left out.", "At a charge of −1 the extra electrons spread widely from each of the search's usual starting structures that settled in PBEsol, whose conduction band lies too low. So four distorted starting structures were relaxed again at a k-point where that band lies 0.62 eV higher. None gave a settled structure with those electrons localised in the gap. A DX centre isn't ruled out.", "These further numbers aren't settled. A state at a charge of 0 isn't counted, since some of the charge is in a band. If it is counted, then by HSE06's own states, at +1 and 0, (+1/0) lies 0.43 eV inside the conduction band. The energy of so spread an electron depends on the cell. At its one k-point, the perfect crystal's lowest empty level lies 0.73 eV above the conduction-band bottom, and the electron gains up to 0.12 eV by exchange with itself."], "on_the_method": {"known_error": "Twenty donors' levels were 0.13 eV from measured ones on average, but the eight deeper than 0.1 eV were 0.3 off and the worst 1.2."}}, "run_times": {"this_property": ["Our DFT code, r²SCAN single point (16 atoms, 36 k-points): 6 s on 4 vCPUs (AMD EPYC 9R45).", "Our DFT code, HSE06 single point (16 atoms, 75 k-points): 1.7 min on 16 vCPUs (Intel Xeon).", "Our DFT code, r²SCAN single point with band energies (16 atoms, 80 k-points, bands at 4 k-points): 20 s on 4 vCPUs (Intel Xeon).", "Our DFT code, r²SCAN DFPT permittivity and Born charges with their ground state (16 atoms, 32 k-points): 90 s on 16 vCPUs (AMD EPYC).", "Our DFT code, r²SCAN DFPT Γ-point phonons with their ground state (16 atoms, 32 k-points): 19 min on 16 vCPUs (Intel Xeon).", "pydefect, finite-size charge corrections, 10 runs: 2 to 4 s each on 4 vCPUs, summing to 29 s.", "Its runs, timed or not, include those on the perfect crystal, and the semilocal search for the defect's structures."]}}